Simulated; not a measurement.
{"formula": "PdCrSnO6", "space_group": "P4_2nm", "property": "refractive index and optical absorption", "method": {"name": "r²SCAN by independent particles, moved to HSE06's gap, without excitons, local fields, phonons or spin–orbit coupling", "program": "dft", "known_error": "We have no test on magnets, and in our tests on 54 other crystals with direct gaps over 1.2 eV, it missed the refractive index measured below the gap by 3% on average."}, "notes": ["HSE06 can hold up moments and open a false gap in a compound that is really a metal, as many with one d electron or a mixed valence are.", "The onsets share the error of HSE06's gap. In our tests on 44 magnetic insulators of 3d metals, HSE06 missed the measured gap, mostly an edge of absorption, by 0.7 eV on average, and was usually too wide.", "The remaining notes are on the crystal's structure and ground state.", "r²SCAN can choose the wrong magnetic order, or give one to a crystal that really has none."], "caution": "Some of these results are doubtful; see the notes after them.", "structure": {"cell": {"a": 4.562, "c": 9.26}, "sites": [["Pd", "2a", 0, 0, 0], ["Cr", "2a", 0, 0, 0.3348], ["Sn", "2a", 0, 0, 0.6662], ["O", "4c", 0.185, 0.185, 0.1728], ["O", "4c", 0.1931, 0.1931, 0.4927], ["O", "4c", 0.2049, 0.2049, 0.8359]], "relaxed_in": "r²SCAN", "starting_structure": "a calculated one from the Alexandria database"}, "values": {"refractive_index_at_long_wavelengths": 2.69, "electronic_permittivity": 7.23, "refractive_index_at_589_nm": 3.11, "refractive_index_at_589_nm_by_polarisation": {"across c": 3.0, "along c": 3.31}, "birefringence_at_long_wavelengths": 0.149, "birefringence_at_589_nm": 0.302, "abbe_number": null, "onset_of_direct_absorption_at_1_per_μm_eV": 2.33, "onset_above_band_gap_eV": 0.07, "onset_of_direct_absorption_at_10_per_μm_eV": 2.33, "direct_absorption_at_589_nm_per_μm": 0, "efficiency_of_an_ideal_solar_cell_0.5_μm_thick_by_direct_absorption_percent": 14.5}, "ground_state": {"method": "r²SCAN", "program": "dft", "energy_above_hull_meV_per_atom": 69, "magnetic_order": "antiferromagnetic"}, "notes_on_the_results": {"notes": ["Every transition is moved up by 1.73 eV, which makes the least direct gap 2.33 eV, as in HSE06. The band gap in HSE06 is 2.26 eV, and without phonons nothing is absorbed between the two.", "The transition across r²SCAN's least direct gap is weak: its Kane energy 2|p|²/m is 0.03 eV, as a mean over polarisations (0.01 across c and 0.08 along c). Several states lie at each end, and the Kane energy is summed over those at one end. No transition at that point up to 3.0 eV higher has a mean Kane energy of 1 eV. But absorption is strong just above that gap, so the transition across the least direct gap doesn't describe the edge.", "Up to 9 eV, the mean ε₂, smoothed, has peaks of 4.4 at 2.4 eV, 8.1 at 4.4 eV and 9.0 at 6.5 eV.", "The mean index doesn't rise from 656 nm to 486, where it is 2.96 and 2.79, so it has no Abbe number.", "Sunlight (AM1.5G) offers 9.7 mA/cm² above the band gap of 2.26 eV, of which a film 500 nm thick on a mirror, with no reflection at its front, absorbs 8.1 by direct transitions. With only the radiative loss of a perfect absorber with that gap, a film's efficiency would be 14.5%. That is as uncertain as the absorption near the edge.", "The shift exceeds the gap that it corrects, so the strength of the absorption near the edge is uncertain. Where that absorption is strong, the index is uncertain too, even at long wavelengths. In a magnet one shift for all transitions is crude, and those within an ion's own shell, which colour many such crystals, are missing.", "The remaining notes are on the crystal's structure and ground state.", "Without a U, the gap in r²SCAN of a compound with moments on an open d shell can be several times too narrow."]}, "run_times": {"this_property": ["HSE06 single point with band energies (36 atoms, 32 k-points, bands at 4 k-points, spin-polarised): 2.2 min on 32 vCPUs (AMD EPYC).", "r²SCAN single point with independent-particle optics, 2 runs (36 atoms, 100 k-points, spin-polarised): 54 s (1 k-point for the optics, 84 empty bands) and 17 min (131 empty bands) on 16 vCPUs (AMD EPYC).", "Together these used 6.0 vCPU-hours."]}}